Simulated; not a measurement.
{"formula": "CoRu3", "space_group": "P-6m2", "property": "surface energy and work function", "of": {"face": "(1 0 -1 0)", "terminations": ["CoRu, with 2 Ru at 0.77 Å beneath it as cut", "2 Ru, with CoRu at 0.77 Å beneath it as cut"]}, "method": {"name": "r²SCAN on a slab", "program": "dft", "known_error": "In our r²SCAN tests on four faces of Fe and Ni, work functions were 0.25 to 1.0 eV too low, and Fe's mean surface energy matched measurement; other magnets' are untested."}, "notes": ["Those differ slightly, which adds to the error of any difference between the runs, and can by itself fail a check.", "The slab was started in the crystal's magnetic order, and no other was tried at the face.", "The surface stress is rough: in our test on one face of a metal, it went from 0.8 to 1.9 N/m with the mesh and the thickness.", "The moments are sizes, for each element's outermost atoms, however deep those lie. Each is within a sphere whose radius is about 0.4 of its atom's shortest bond, so a change in that bond at the face changes the value by that alone.", "The cut breaks 35.8 Ru–Ru (2.62 to 2.68 Å), 9.0 Co–Co (2.68 Å) and 9.0 Co–Ru (2.57 Å) bonds per nm², for the two new faces together.", "The slab's two sides differ, so its energy and stress are their means, and any pair of numbers is in the order of the terminations.", "The slab is bare and stoichiometric. A learned potential (PET-OMat) chose its cut and starting positions, from which r²SCAN relaxed it, with its middle held. A reconstruction may have been missed, and no other thickness was tried.", "The remaining notes are on the crystal's structure and ground state.", "r²SCAN puts the magnetic metals Cr, Fe and Co too low in energy beside many of their compounds, so one that has been made can seem unstable, most of all where that element is among its competing phases.", "r²SCAN can give a metal moments that are too large, or that the real one lacks, and can choose the wrong order."], "structure": {"cell": {"a": 2.677, "c": 8.337}, "sites": [["Co", "1a", 0, 0, 0], ["Ru", "1b", 0, 0, 0.5], ["Ru", "2h", "1/3", "2/3", 0.2462]], "relaxed_in": "r²SCAN", "starting_structure": "an ordered model of a disordered alloy, made by putting other elements into a structure from the Materials Project or the Crystallography Open Database and relaxing it with the learned potential PET-OMat", "slab": {"atoms": 20, "thickness_A": 11.6, "surface_cell": {"a": 2.68, "b": 8.34, "gamma": 90.0}}}, "values": {"mean_surface_energy_J_per_m2": 2.71, "work_function_eV": [4.89, 4.62], "mean_tensile_surface_stress_averaged_over_directions_N_per_m": 1.1, "outer_atoms_move_out_from_slab_middle_A": [{"Co": -0.42, "Ru": -0.04}, {"Ru": -0.08}], "moment_within_spheres_of_topmost_atoms_μB": [{"Co": 2.07}, {"Co": 2.0}], "their_moment_within_spheres_in_the_crystal_μB": [{"Co": 1.82}, {"Co": 1.82}]}, "ground_state": {"method": "r²SCAN", "program": "dft", "energy_above_hull_meV_per_atom": 108, "magnetic_order": "ferromagnetic"}, "run_times": {"this_property": ["The learned potential PET-OMat, first guess at the structure, which DFT may not use (4 atoms): 9 s on 4 vCPUs (AMD EPYC).", "The learned potential PET-OMat, screening and relaxations of candidate slabs, 3 runs (at most 96 atoms): from 35 s (1 face) to 1.9 min (14 faces) on 16 vCPUs (AMD EPYC), summing to 3.1 min.", "r²SCAN relaxation in a fixed cell, 4 runs (spin-polarised, cell with vacuum): from 16 s (8 atoms, 196 k-points, 5 steps) to 2.8 min (20 atoms, 70 k-points, 6 steps) on 16 vCPUs (AMD EPYC), summing to 6.6 min.", "r²SCAN single point, 3 runs (spin-polarised): from 30 s (4 atoms, 3,528 k-points) to 1.8 min (4 atoms, 4,116 k-points) on 4 vCPUs (AMD EPYC), summing to 3.1 min.", "r²SCAN single point, 3 runs (20 atoms, 147 k-points, spin-polarised, cell with vacuum): 62 s to 3.5 min each on 16 vCPUs (AMD EPYC), summing to 7.8 min.", "r²SCAN single point (4 atoms, 4,410 k-points, spin-polarised): 13 min on 4 vCPUs (AMD EPYC).", "Together these used 5.8 vCPU-hours.", "These runs were for 4 cuts of its faces together."]}}